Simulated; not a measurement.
{"formula": "C7H6OS", "space_group": "P-1", "property": "electric field gradients and quadrupole couplings", "method": {"name": "r²SCAN+rVV10", "program": "dft", "known_error": "In our tests on 74 crystals, 83 quadrupole couplings of various elements lay typically 10% from the measured ones, and within 25% four times in five, though small ones can be far off."}, "notes": ["The gradients are for atoms at rest. Vzz is the tensor's principal value of largest size. A coupling is the size of eQVzz/h, for the isotope's tabulated quadrupole moment Q (Stone, IAEA, INDC(NDS)-0833, 2021). A site's number counts its element's sites in the structure's order.", "Our tests had no ²H. Where water or a CH₃, NH₃ or NH₄ group turns, a measured coupling is an average, and can be far smaller.", "The remaining notes are on the crystal's structure and ground state.", "In a crystal of molecules, the gap in r²SCAN+rVV10 was typically 35 to 45% narrower than by G₀W₀ in our tests."], "caution": "Some of these results are doubtful; see the notes after them.", "values": {"sites": {"C1": {"Vzz_1e21_V_per_m2": 4.48, "asymmetry": 0.08}, "C2": {"Vzz_1e21_V_per_m2": 4.52, "asymmetry": 0.13}, "C3": {"Vzz_1e21_V_per_m2": -2.28, "asymmetry": 0.47}, "C4": {"Vzz_1e21_V_per_m2": -2.15, "asymmetry": 0.42}, "C5": {"Vzz_1e21_V_per_m2": -2.87, "asymmetry": 0.15}, "C6": {"Vzz_1e21_V_per_m2": 0.68, "asymmetry": 0.62}, "C7": {"Vzz_1e21_V_per_m2": 0.77, "asymmetry": 0.59}, "C8": {"Vzz_1e21_V_per_m2": -2.88, "asymmetry": 0.21}, "C9": {"Vzz_1e21_V_per_m2": 3.36, "asymmetry": 0.08}, "C10": {"Vzz_1e21_V_per_m2": 3.24, "asymmetry": 0.14}, "C11": {"Vzz_1e21_V_per_m2": 2.04, "asymmetry": 0.18}, "C12": {"Vzz_1e21_V_per_m2": 0.99, "asymmetry": 0.82}, "C13": {"Vzz_1e21_V_per_m2": 2.01, "asymmetry": 0.23}, "C14": {"Vzz_1e21_V_per_m2": 1.1, "asymmetry": 0.75}, "H1": {"Vzz_1e21_V_per_m2": 2.68, "asymmetry": 0.03, "isotope": "2H", "quadrupole_coupling_size_MHz": 0.185, "highest_NQR_line_MHz": 0.14}, "H2": {"Vzz_1e21_V_per_m2": 2.68, "asymmetry": 0.09, "isotope": "2H", "quadrupole_coupling_size_MHz": 0.185, "highest_NQR_line_MHz": 0.143}, "H3": {"Vzz_1e21_V_per_m2": 2.73, "asymmetry": 0.02, "isotope": "2H", "quadrupole_coupling_size_MHz": 0.189, "highest_NQR_line_MHz": 0.143}, "H4": {"Vzz_1e21_V_per_m2": 2.76, "asymmetry": 0.03, "isotope": "2H", "quadrupole_coupling_size_MHz": 0.19, "highest_NQR_line_MHz": 0.144}, "H5": {"Vzz_1e21_V_per_m2": 2.71, "asymmetry": 0.03, "isotope": "2H", "quadrupole_coupling_size_MHz": 0.188, "highest_NQR_line_MHz": 0.142}, "H6": {"Vzz_1e21_V_per_m2": 2.91, "asymmetry": 0.05, "isotope": "2H", "quadrupole_coupling_size_MHz": 0.201, "highest_NQR_line_MHz": 0.154}, "H7": {"Vzz_1e21_V_per_m2": 2.86, "asymmetry": 0.07, "isotope": "2H", "quadrupole_coupling_size_MHz": 0.198, "highest_NQR_line_MHz": 0.152}, "H8": {"Vzz_1e21_V_per_m2": 2.67, "asymmetry": 0.04, "isotope": "2H", "quadrupole_coupling_size_MHz": 0.184, "highest_NQR_line_MHz": 0.14}, "H9": {"Vzz_1e21_V_per_m2": 2.75, "asymmetry": 0.02, "isotope": "2H", "quadrupole_coupling_size_MHz": 0.19, "highest_NQR_line_MHz": 0.143}, "H10": {"Vzz_1e21_V_per_m2": 2.94, "asymmetry": 0.05, "isotope": "2H", "quadrupole_coupling_size_MHz": 0.203, "highest_NQR_line_MHz": 0.155}, "H11": {"Vzz_1e21_V_per_m2": 2.65, "asymmetry": 0.02, "isotope": "2H", "quadrupole_coupling_size_MHz": 0.183, "highest_NQR_line_MHz": 0.138}, "H12": {"Vzz_1e21_V_per_m2": 2.77, "asymmetry": 0.02, "isotope": "2H", "quadrupole_coupling_size_MHz": 0.191, "highest_NQR_line_MHz": 0.144}, "O1": {"Vzz_1e21_V_per_m2": -16.2, "asymmetry": 0.07, "Vzz_axis": "at 90° to its shortest bond (to C)", "isotope": "17O", "quadrupole_coupling_size_MHz": 10.0, "highest_NQR_line_MHz": 3.0}, "O2": {"Vzz_1e21_V_per_m2": -16.0, "asymmetry": 0.05, "Vzz_axis": "at 90° to its shortest bond (to C)", "isotope": "17O", "quadrupole_coupling_size_MHz": 9.88, "highest_NQR_line_MHz": 2.96}, "S1": {"Vzz_1e21_V_per_m2": 16.4, "asymmetry": 0.54, "isotope": "33S", "quadrupole_coupling_size_MHz": 27.5, "highest_NQR_line_MHz": 14.4}, "S2": {"Vzz_1e21_V_per_m2": 16.4, "asymmetry": 0.56, "isotope": "33S", "quadrupole_coupling_size_MHz": 27.6, "highest_NQR_line_MHz": 14.5}}}, "structure": {"cell": {"a": 6.597, "b": 7.314, "c": 13.068, "alpha": 82.86, "beta": 85.82, "gamma": 70.69}, "sites": [["C", "2i", 0.0287, 0.0673, 0.1617], ["C", "2i", 0.0682, 0.3864, 0.357], ["C", "2i", 0.1145, 0.4572, 0.2524], ["C", "2i", 0.1324, 0.9585, 0.2542], ["C", "2i", 0.1959, 0.5907, 0.0794], ["C", "2i", 0.2096, 0.0738, 0.0828], ["C", "2i", 0.286, 0.2874, 0.4059], ["C", "2i", 0.3115, 0.7705, 0.4085], ["C", "2i", 0.3325, 0.4113, 0.2313], ["C", "2i", 0.3537, 0.8952, 0.2412], ["C", "2i", 0.3799, 0.4874, 0.1313], ["C", "2i", 0.4229, 0.9565, 0.1345], ["C", "2i", 0.458, 0.7872, 0.3304], ["C", "2i", 0.4596, 0.2955, 0.3215], ["H", "2i", 0.1869, 0.0152, 0.013], ["H", "2i", 0.1828, 0.6684, 0.0026], ["H", "2i", 0.1974, 0.2264, 0.0611], ["H", "2i", 0.2979, 0.1391, 0.4382], ["H", "2i", 0.2884, 0.3679, 0.4707], ["H", "2i", 0.3405, 0.696, 0.4853], ["H", "2i", 0.3702, 0.2794, 0.6615], ["H", "2i", 0.4274, 0.6363, 0.6569], ["H", "2i", 0.4428, 0.8495, 0.698], ["H", "2i", 0.4595, 0.5312, 0.9006], ["H", "2i", 0.4686, 0.9585, 0.8644], ["H", "2i", 0.5107, 0.8291, 0.0945], ["O", "2i", 0.1068, 0.5961, 0.5996], ["O", "2i", 0.1636, 0.8585, 0.8543], ["S", "2i", 0.0492, 0.8846, 0.375], ["S", "2i", 0.0346, 0.4059, 0.849]], "relaxed_in": "r²SCAN+rVV10", "starting_structure": "a measured one from the Crystallography Open Database"}, "ground_state": {"method": "r²SCAN+rVV10", "program": "dft", "energy_above_hull_meV_per_atom": 191, "magnetic_order": "none"}, "notes_on_the_results": {"notes": ["By Löwdin's projections, O1's p orbital along the axis of Vzz holds 1.84 electrons, and the two across it 1.46 each on average; O2's p orbital along the axis of Vzz holds 1.84 electrons, and the two across it 1.46 each on average. These counts move charge from anions to cations, so they compare only between sites with like neighbours, and to about 0.03 electron. In our tests such counts followed large changes of a gradient, but not always those of about 10%.", "Where the asymmetry is near 1, Vzz's sign and axis say little."]}, "run_times": {"this_property": ["r²SCAN+rVV10 single point with electric field gradients (60 atoms, 80 k-points): 32 s on 16 vCPUs (Intel Xeon).", "r²SCAN+rVV10 single point (60 atoms, 80 k-points): 68 s on 16 vCPUs (Intel Xeon).", "Together these used 27 vCPU-minutes."]}}